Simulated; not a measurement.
{"formula": "Cr3Te4", "space_group": "C2/m", "property": "phonon-limited electrical resistivity", "method": {"name": "Harmonic phonons and their coupling to each spin's electrons by linear response in PBEsol, without spin–orbit coupling, and then the Boltzmann equation with the spins held in the ground state's order, whose result our own script scales to the converged plasma energies", "program": "dft", "known_error": "It leaves out magnons and disorder of the spins, and in our tests it gave 0.24 to 0.79 times the measured resistivities of seven magnets that are ordered at 300 K, and Fe's current a polarisation of 21%, against 77% measured in a film (arXiv:2412.20531)."}, "notes": ["The mesh of phonons stands for a supercell 12 Å wide.", "The resistivity that is given without an axis is the inverse of the conductivity's mean over directions, any mean free path is a mean too, and each plasma energy a root mean square.", "Magnons and disorder of the spins are left out. They add to the resistivity and mix the two spins' currents, the more so the nearer the ordering temperature is, which isn't calculated here.", "A magnet's phonons are interpolated plainly, with no correction from the mesh for the Fermi surface, which can put λ a fifth or more off.", "These numbers are for spins that are held in order, which can itself make directions differ. If the real crystal orders only below 300 K, or not at all, then at 300 K its current isn't polarised, and any disordered moments may scatter more than the phonons do.", "It's in PBEsol since we don't run r²SCAN's linear response on magnets.", "The remaining notes are on the crystal's structure and ground state.", "r²SCAN+rVV10 can give a metal moments that are too large, or that the real one lacks, and can choose the wrong order.", "r²SCAN's large moments on Cr made several metals' volumes over 5% too large in our tests."], "values": {"resistivity_300K_microohm_cm": 55, "principal_resistivity_300K_microohm_cm": [37, 67, 80], "current_weighted_mean_free_path_300K_nm": 6.4, "currents_spin_polarisation_towards_the_majority_percent": 13, "largest_size_of_that_polarisation_along_any_direction_percent": 62, "carriers_by_spin": {"majority": {"plasma_energy_eV": 2.1, "states_at_fermi_level_per_eV_per_atom": 0.27, "electron_phonon_coupling_lambda": 0.32, "transport_electron_phonon_coupling": 0.37}, "minority": {"plasma_energy_eV": 1.4, "states_at_fermi_level_per_eV_per_atom": 0.15, "electron_phonon_coupling_lambda": 0.2, "transport_electron_phonon_coupling": 0.21}}}, "measured": ["The measured Curie temperature is 329 K (Bertaut et al., Journal de Physique, 1964).", "Measured: resistivity 1000 μΩ cm (300 K)."], "structure": {"cell": {"a": 14.118, "b": 3.978, "c": 6.936, "beta": 118.01}, "sites": [["Cr", "2a", 0, 0, 0], ["Cr", "4i", 0.2592, 0, 0.2778], ["Te", "4i", 0.1209, 0, 0.4532], ["Te", "4i", 0.367, 0, 0.0267]], "relaxed_in": "r²SCAN+rVV10", "starting_structure": "a calculated one from the Materials Project"}, "ground_state": {"method": "r²SCAN+rVV10", "program": "dft", "energy_above_hull_meV_per_atom": 0, "magnetic_order": "ferromagnetic"}, "notes_on_the_results": {"notes": ["The values aren't for the structure given, but for the one to which it relaxes again in PBEsol without dispersion forces, where its volume is 6.2% smaller and its cell's proportions change by 2%. The moments within its atoms' spheres are 12% below the ground state's, and its net moment is 9.65 μB per formula unit, against the ground state's 10.00.", "The current is shared between the spins by Ziman's formula, as if only phonons scattered, and no collision flipped a spin. Its polarisation is then +13% in the mean over directions, and runs from −4% to +62% with the direction.", "Any mean free path isn't scaled to the converged plasma energies, and its convergence wasn't checked. With an eighth of the points on the mesh for the Fermi surface, the resistivity differs by up to 4%. For any spin that carries much of the current, the full mesh's density of states is within 3% of the converged one. The phonons' own mesh wasn't refined. The phonons were calculated directly at none of the wavevectors that would double the primitive cell, so an instability there could be missed."]}, "run_times": {"this_property": ["PBEsol single point (7 atoms, 60 k-points, spin-polarised): 10 s on 4 vCPUs (Intel Xeon).", "PBEsol single point (7 atoms, 540 k-points, spin-polarised): 10 s on 16 vCPUs (AMD EPYC).", "PBEsol relaxation (7 atoms, 240 k-points, spin-polarised, 6 steps): 17 s on 16 vCPUs (AMD EPYC).", "PBEsol DFPT electron–phonon coupling with its ground state and Boltzmann resistivity (7 atoms, 243 k-points, 9-point q-mesh, 4,608-point fine k- and q-mesh, spin-polarised): 51 min on 60 vCPUs (Intel Xeon).", "Together these used 51 vCPU-hours."]}}